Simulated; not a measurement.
{"series": "Ions by the loss of H from AlH₃₋ₙMeₙ, in the gas", "what_changes": "the number of H ligands that Me replaces, n", "about": "These values are gathered from the members' own records, and the series may have further members that aren't given here. A pair of members is compared in the methods that have both. The methods disagree on it if two put it in opposite orders, each by more than any stated margin, and it's otherwise too close to tell if one is within that margin. Signs are counted likewise. A percentage is null where the mean size is within the margin. Agreement between methods doesn't show that they're right.", "quantities": [{"quantity": "the threshold at 0 K of dissociative attachment, with the electron on what is lost, in eV", "methods_and_checks": ["A threshold is the least energy that an electron has to bring for the parts at rest, with no barrier or resonance calculated, and a negative one means that the step gives out energy. Single points in PySCF, in a triple-zeta basis with diffuse functions (quadruple zeta for CCSD(T)), on ωB97X-D3(BJ) structures, with a shared spin–orbit shift and, unless the value is vertical, zero-point energy. A member may never have been made. Each ion has the lowest form that any start reached. Other isomers weren't searched for, and may lie lower. Thresholds of attachment aren't checked against measurements."], "members": [{"member": "e⁻ + AlH3 → AlH2 + H⁻", "ωB97M-V": 2.88, "PBE0-D3(BJ)": 2.79, "r²SCAN-D4": 2.73, "B2GP-PLYP-D3(BJ)": 3.0, "CCSD(T)": 2.88}, {"member": "e⁻ + AlH2Me → AlHMe + H⁻", "ωB97M-V": 2.91, "PBE0-D3(BJ)": 2.81, "r²SCAN-D4": 2.75, "B2GP-PLYP-D3(BJ)": 3.02, "CCSD(T)": 2.9}, {"member": "e⁻ + AlHMe2 → AlMe2 + H⁻", "ωB97M-V": 2.93, "PBE0-D3(BJ)": 2.82, "r²SCAN-D4": 2.77, "B2GP-PLYP-D3(BJ)": 3.03, "CCSD(T)": 2.92}], "agreement": {"margin": 0.05, "all methods": {"on_each_member's_sign": {"agree": 3, "disagree": 0}, "on_each_pair's_order": {"agree": 0, "disagree": 0, "too_close_to_tell": 3}}, "PBE0-D3(BJ) against ωB97M-V": {"on_each_member's_sign": {"agree": 3, "disagree": 0}, "on_each_pair's_order": {"agree": 0, "disagree": 0, "too_close_to_tell": 3}, "mean_difference": -0.1, "mean_absolute_difference_as_percent_of_the_mean_size": 3.4, "mean_absolute_difference_in_changes_between_members_as_percent_of_their_mean_size": null}, "r²SCAN-D4 against ωB97M-V": {"on_each_member's_sign": {"agree": 3, "disagree": 0}, "on_each_pair's_order": {"agree": 0, "disagree": 0, "too_close_to_tell": 3}, "mean_difference": -0.157, "mean_absolute_difference_as_percent_of_the_mean_size": 5.4, "mean_absolute_difference_in_changes_between_members_as_percent_of_their_mean_size": null}, "B2GP-PLYP-D3(BJ) against ωB97M-V": {"on_each_member's_sign": {"agree": 3, "disagree": 0}, "on_each_pair's_order": {"agree": 0, "disagree": 0, "too_close_to_tell": 3}, "mean_difference": 0.11, "mean_absolute_difference_as_percent_of_the_mean_size": 3.8, "mean_absolute_difference_in_changes_between_members_as_percent_of_their_mean_size": null}, "CCSD(T) against ωB97M-V": {"on_each_member's_sign": {"agree": 3, "disagree": 0}, "on_each_pair's_order": {"agree": 0, "disagree": 0, "too_close_to_tell": 3}, "mean_difference": -0.00667, "mean_absolute_difference_as_percent_of_the_mean_size": 0.2, "mean_absolute_difference_in_changes_between_members_as_percent_of_their_mean_size": null}}}, {"quantity": "the threshold at 0 K of dissociative ionisation, in eV", "methods_and_checks": ["A threshold is the least energy that an electron has to bring for the parts at rest, with no barrier or resonance calculated, and a negative one means that the step gives out energy. Single points in PySCF, in a triple-zeta basis with diffuse functions (quadruple zeta for CCSD(T)), on ωB97X-D3(BJ) structures, with a shared spin–orbit shift and, unless the value is vertical, zero-point energy. A member may never have been made. Each ion has the lowest form that any start reached. Other isomers weren't searched for, and may lie lower. The check that follows covers only the members that are marked as within it. On 16 measured thresholds of dissociative ionisation (of halomethanes, three hydrides and three carbonyls), ωB97M-V is off by a mean of 0.25 eV (2.1%), which passes the limit of 3% that was set beforehand, as do its trends."], "members": [{"member": "e⁻ + AlH3 → AlH2⁺ + H + 2 e⁻", "ωB97M-V": 10.61, "PBE0-D3(BJ)": 10.59, "r²SCAN-D4": 10.69, "B2GP-PLYP-D3(BJ)": 10.57, "CCSD(T)": 10.69}, {"member": "e⁻ + AlH2Me → AlHMe⁺ + H + 2 e⁻", "ωB97M-V": 10.12, "PBE0-D3(BJ)": 10.07, "r²SCAN-D4": 10.17, "B2GP-PLYP-D3(BJ)": 10.08, "CCSD(T)": 10.21}, {"member": "e⁻ + AlHMe2 → AlMe2⁺ + H + 2 e⁻", "ωB97M-V": 9.69, "PBE0-D3(BJ)": 9.61, "r²SCAN-D4": 9.71, "B2GP-PLYP-D3(BJ)": 9.64, "CCSD(T)": 9.81}], "agreement": {"margin": 0.05, "all methods": {"on_each_member's_sign": {"agree": 3, "disagree": 0}, "on_each_pair's_order": {"agree": 3, "disagree": 0}}, "PBE0-D3(BJ) against ωB97M-V": {"on_each_member's_sign": {"agree": 3, "disagree": 0}, "on_each_pair's_order": {"agree": 3, "disagree": 0}, "mean_difference": -0.05, "mean_absolute_difference_as_percent_of_the_mean_size": 0.5, "mean_absolute_difference_in_changes_between_members_as_percent_of_their_mean_size": 6.5}, "r²SCAN-D4 against ωB97M-V": {"on_each_member's_sign": {"agree": 3, "disagree": 0}, "on_each_pair's_order": {"agree": 3, "disagree": 0}, "mean_difference": 0.05, "mean_absolute_difference_as_percent_of_the_mean_size": 0.5, "mean_absolute_difference_in_changes_between_members_as_percent_of_their_mean_size": 6.5}, "B2GP-PLYP-D3(BJ) against ωB97M-V": {"on_each_member's_sign": {"agree": 3, "disagree": 0}, "on_each_pair's_order": {"agree": 3, "disagree": 0}, "mean_difference": -0.0433, "mean_absolute_difference_as_percent_of_the_mean_size": 0.4, "mean_absolute_difference_in_changes_between_members_as_percent_of_their_mean_size": 1.1}, "CCSD(T) against ωB97M-V": {"on_each_member's_sign": {"agree": 3, "disagree": 0}, "on_each_pair's_order": {"agree": 3, "disagree": 0}, "mean_difference": 0.0967, "mean_absolute_difference_as_percent_of_the_mean_size": 1.0, "mean_absolute_difference_in_changes_between_members_as_percent_of_their_mean_size": 4.3}}}, {"quantity": "the threshold at 0 K of dissociative attachment, with the electron on what remains, in eV", "methods_and_checks": ["A threshold is the least energy that an electron has to bring for the parts at rest, with no barrier or resonance calculated, and a negative one means that the step gives out energy. Single points in PySCF, in a triple-zeta basis with diffuse functions (quadruple zeta for CCSD(T)), on ωB97X-D3(BJ) structures, with a shared spin–orbit shift and, unless the value is vertical, zero-point energy. A member may never have been made. Each ion has the lowest form that any start reached. Other isomers weren't searched for, and may lie lower. Thresholds of attachment aren't checked against measurements."], "members": [{"member": "e⁻ + AlH3 → AlH2⁻ + H", "ωB97M-V": 2.53, "PBE0-D3(BJ)": 2.38, "r²SCAN-D4": 2.48, "B2GP-PLYP-D3(BJ)": 2.58, "CCSD(T)": 2.48}, {"member": "e⁻ + AlH2Me → AlHMe⁻ + H", "ωB97M-V": 2.7, "PBE0-D3(BJ)": 2.56, "r²SCAN-D4": 2.66, "B2GP-PLYP-D3(BJ)": 2.71, "CCSD(T)": 2.62}, {"member": "e⁻ + AlHMe2 → AlMe2⁻ + H", "ωB97M-V": 2.76, "PBE0-D3(BJ)": 2.63, "r²SCAN-D4": 2.73, "B2GP-PLYP-D3(BJ)": 2.73, "CCSD(T)": 2.65}], "agreement": {"margin": 0.05, "all methods": {"on_each_member's_sign": {"agree": 3, "disagree": 0}, "on_each_pair's_order": {"agree": 2, "disagree": 0, "too_close_to_tell": 1}}, "PBE0-D3(BJ) against ωB97M-V": {"on_each_member's_sign": {"agree": 3, "disagree": 0}, "on_each_pair's_order": {"agree": 3, "disagree": 0}, "mean_difference": -0.14, "mean_absolute_difference_as_percent_of_the_mean_size": 5.3, "mean_absolute_difference_in_changes_between_members_as_percent_of_their_mean_size": 8.7}, "r²SCAN-D4 against ωB97M-V": {"on_each_member's_sign": {"agree": 3, "disagree": 0}, "on_each_pair's_order": {"agree": 3, "disagree": 0}, "mean_difference": -0.04, "mean_absolute_difference_as_percent_of_the_mean_size": 1.5, "mean_absolute_difference_in_changes_between_members_as_percent_of_their_mean_size": 8.7}, "B2GP-PLYP-D3(BJ) against ωB97M-V": {"on_each_member's_sign": {"agree": 3, "disagree": 0}, "on_each_pair's_order": {"agree": 2, "disagree": 0, "too_close_to_tell": 1}, "mean_difference": 0.01, "mean_absolute_difference_as_percent_of_the_mean_size": 1.1, "mean_absolute_difference_in_changes_between_members_as_percent_of_their_mean_size": 34.8}, "CCSD(T) against ωB97M-V": {"on_each_member's_sign": {"agree": 3, "disagree": 0}, "on_each_pair's_order": {"agree": 2, "disagree": 0, "too_close_to_tell": 1}, "mean_difference": -0.08, "mean_absolute_difference_as_percent_of_the_mean_size": 3.0, "mean_absolute_difference_in_changes_between_members_as_percent_of_their_mean_size": 26.1}}}]}